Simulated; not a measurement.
{"formula": "LaNiPtGa2", "space_group": "P4/nmm", "property": "plasma frequency and Fermi velocity", "method": {"name": "r²SCAN", "program": "The DFT code and BoltzTraP2 26.3.1", "known_error": "In our tests on 28 metals, its plasma frequencies missed the measured ones by 13% in the median and were mostly too high, most of all in the magnets Fe and FeSn, at 1.7 and 2.6 times the measured."}, "notes": ["BoltzTraP2 interpolated the bands from 288 irreducible k-points. The sums over the Fermi surface are at 300 K, without spin–orbit coupling. The plasma frequency is Drude's, unscreened. All electrons are taken to have one mean free path λ, which isn't calculated. Correlations that make electrons heavier are left out."], "structure": {"origin_choice": 2, "cell": {"a": 4.348, "c": 9.801}, "sites": [["La", "2c", 0.25, 0.25, 0.2393], ["Ni", "2a", 0.75, 0.25, 0], ["Pt", "2c", 0.25, 0.25, 0.6375], ["Ga", "2b", 0.75, 0.25, 0.5], ["Ga", "2c", 0.25, 0.25, 0.8949]], "relaxed_in": "r²SCAN", "starting_structure": "a calculated one from the Open Quantum Materials Database"}, "values": {"plasma_frequency_eV": 4.04, "rms_fermi_velocity_1e5_m_per_s": 4.53, "resistivity_times_mean_free_path_1e-16_ohm_m2": 14.6, "lowest_plasma_frequency_eV": 2.54, "highest_plasma_frequency_eV": 4.62, "resistivity_times_mean_free_path_along_best_axis_1e-16_ohm_m2": 11.4, "resistivity_times_mean_free_path_along_worst_axis_1e-16_ohm_m2": 32.3}, "ground_state": {"method": "r²SCAN", "program": "dft", "energy_above_hull_meV_per_atom": 8, "magnetic_order": "none"}, "notes_on_the_results": {"notes": ["The plasma frequency is 4.62 eV in the ab plane and 2.54 along c, with a root mean square of 4.04. On their own k-mesh, these sums have 0.57 states per eV and atom at the Fermi level.", "The resistivity times λ is 11.4 × 10⁻¹⁶ Ω m² in the ab plane and 32.3 along c, with a harmonic mean of 14.6."]}, "run_times": {"this_property": ["r²SCAN single point with band energies (10 atoms, 256 k-points, bands at 50 k-points): 21 s on 4 vCPUs (AMD EPYC).", "r²SCAN single point with band energies, 4 runs (10 atoms, 256 k-points): from 10 s (bands at 126 k-points) to 23 s (bands at 320 k-points) on 16 vCPUs (AMD EPYC), summing to 60 s.", "BoltzTraP2, band interpolation and Boltzmann transport, 3 runs (10 atoms, 8 bands): from 5 s (126 irreducible k-points) to 7 s (288 irreducible k-points) on 4 vCPUs (Intel Xeon), summing to 18 s.", "Together these used 19 vCPU-minutes."]}}